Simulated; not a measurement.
{"title": "In dissolved in Ta₂N", "series": ["Guests in Ta₂N, between the sites", "Guests in Ta₂N, on the N site", "Guests in Ta₂N, on the Ta site", "In in conducting nitrides, between the sites", "In in conducting nitrides, on a metal's site", "In in conducting nitrides, on a non-metal's site"], "method": "Plane-wave PAW DFT in our DFT code, in a neutral periodic cell of the ideal crystal, of fixed size, at 0 K, with no zero-point energy or spin–orbit coupling. The learned potential PET-OMat-S 1.0 proposed starting structures, and gives none of the values. r²SCAN relaxed them with quicker settings: a 2×2×2 k-mesh, a smearing of 0.2 eV, coarser grids, larger cores for a host's late metals, and plane waves that fade out around 390 eV. r²SCAN's energies are single points at those structures, on a 6×6×6 mesh (interpolated from a coarser one) with that cutoff at 510 eV and a search for lower electronic and magnetic states, and are extrapolated from a smearing of 0.1 eV to none. PBEsol, RPBE and optB86b-vdW gave single points on the coarse mesh, with spin only where r²SCAN has moments and with those structures stretched to each one's own lattice, and take r²SCAN's correction for the mesh. Tantalum has 13 valence electrons.", "definitions": "A solution energy is that of putting one guest atom in the crystal, and is positive where that costs energy. The guest comes from body-centred tetragonal In. A removed host atom goes to a reservoir at either of two limits. Each is where the host meets that pure element (body-centred cubic Ta; N₂ gas) or, if that comes first, where the other element's vacancies cost nothing. Each method has its own limits, which are named as in r²SCAN. These are outer bounds, which ignore antisites, the host's other compounds and any that the guest would form. A relaxation volume is by how much the defect would swell the crystal at a fixed shape (which the bulk modulus also assumes), from the cell's pressure. The strain energy is roughly what that swelling would take off the solution energy, and hasn't been taken off. A route's highest saddle includes the making of any vacancy, and so is its activation energy in equilibrium, along its easiest direction. Routes and sites that aren't listed aren't compared, and may be lower.", "known_errors": "These solution energies haven't been checked against measurements. Interstitials' barriers in compounds haven't been checked against measurements. In compounds, activation energies were on average 51% off the measured ones, and 9 of 10 were too high. That misses our mark for the values. In tests, a final mesh 1.6 times as dense moved 9 solution energies by 0.03 eV on average (0.9% of their size, and 0.06 eV at most). Cells of twice the size moved 15 solution energies by 0.05 eV on average (1.4% of their size, and 0.19 eV at most). VASP in our DFT code's place moved 9 solution energies by 0.01 eV on average (0.3% of their size, and 0.03 eV at most).", "host": {"name": "Ta₂N", "structure": "ε-Fe₂N type, a hexagonal metal with half its octahedral holes filled", "space_group": "P-31m (162)", "r²SCAN lattice constants, Å": [5.29, 5.29, 4.931], "r²SCAN bulk modulus, GPa": 298, "supercell": "108 sites, at least 11.67 Å from their images", "formation energy, eV per atom": {"r²SCAN": -1.03, "PBEsol": -1.06, "RPBE": -0.78, "optB86b-vdW": -1.03}, "r²SCAN mean Bader charges, e": {"Ta": 0.93, "N": -1.86}, "r²SCAN chemical potentials, in eV from the pure elements'": {"Ta-rich": {"Ta": 0.0, "N": -3.09}, "N-rich": {"Ta": -1.54, "N": 0.0}}}, "sites": {"on the Ta site": {"solution energy, eV": {"against pure Ta": {"r²SCAN": 3.24, "PBEsol": 3.3, "RPBE": 3.28, "optB86b-vdW": 3.31}, "Ta-rich": {"r²SCAN": 3.24, "PBEsol": 3.3, "RPBE": 3.28, "optB86b-vdW": 3.31}, "N-rich": {"r²SCAN": 1.69, "PBEsol": 1.71, "RPBE": 2.1, "optB86b-vdW": 1.77}}, "agreement": "r²SCAN, PBEsol, RPBE and optB86b-vdW put its value against pure Ta from 3.24 to 3.31 eV, a spread of 2% of r²SCAN's value.", "in r²SCAN": {"guest's nearest atoms' distances, Å": {"N": [2.33, 2.37, 2.37], "Ta": [2.92, 2.94, 2.95, 3.02, 3.02]}, "guest's Bader charge, e": 0.39, "guest's Bader volume, Å³": 16.0, "guest's moment, μB": 0.0, "relaxation volume, Å³": 4.2, "those distances in the perfect crystal, Å": {"N": [2.14, 2.16, 2.16]}, "guest's distance from the site, Å": 0.11, "largest move of a host atom, Å": 0.22, "strain energy of the fixed cell, eV": 0.01, "atoms around the guest (x y z from it, Å)": "N 1.97 0.00 1.25; N -0.91 1.64 -1.43; N -0.91 -1.64 -1.43; Ta -1.74 0.00 2.34; Ta 0.95 -1.53 2.33; Ta 0.95 1.53 2.33; Ta -2.60 -1.54 -0.12; Ta -2.60 1.54 -0.12; Ta 2.68 -1.52 -0.07; Ta 2.68 1.52 -0.07; Ta 0.02 -3.08 -0.13; Ta 0.02 3.08 -0.13; Ta -1.77 0.00 -2.57; Ta 0.87 1.53 -2.61; Ta 0.87 -1.53 -2.61"}}, "on the N site": {"solution energy, eV": {"against pure N": {"r²SCAN": 10.44, "PBEsol": 10.63, "RPBE": 9.75, "optB86b-vdW": 10.45}, "Ta-rich": {"r²SCAN": 7.36, "PBEsol": 7.46, "RPBE": 7.4, "optB86b-vdW": 7.35}, "N-rich": {"r²SCAN": 10.44, "PBEsol": 10.63, "RPBE": 9.75, "optB86b-vdW": 10.45}}, "agreement": "r²SCAN, PBEsol, RPBE and optB86b-vdW put its value against pure N from 9.75 to 10.63 eV, a spread of 8% of r²SCAN's value.", "in r²SCAN": {"guest's nearest atoms' distances, Å": {"Ta": [2.53, 2.53, 2.53, 2.53, 2.53, 2.53], "N": [3.16, 3.16, 3.16]}, "guest's Bader charge, e": -1.06, "guest's Bader volume, Å³": 19.7, "guest's moment, μB": 0.0, "relaxation volume, Å³": 24.7, "those distances in the perfect crystal, Å": {"Ta": [2.16, 2.16, 2.16, 2.16, 2.16, 2.16]}, "guest's distance from the site, Å": 0.0, "largest move of a host atom, Å": 0.42, "strain energy of the fixed cell, eV": 0.4, "atoms around the guest (x y z from it, Å)": "Ta 2.05 -0.21 -1.47; Ta -2.05 -0.21 1.47; Ta 0.84 1.88 1.47; Ta 1.21 -1.67 1.47; Ta -0.84 1.88 -1.47; Ta -1.21 -1.67 -1.47; N 2.74 -1.58 0.00; N 0.00 3.16 0.00; N -2.74 -1.58 0.00", "each Wyckoff site's energy over the lowest, with the quicker settings, eV": [["1a", 0.85], ["2d", 0.0]]}}, "added, as an interstitial": {"solution energy, eV": {"r²SCAN": 9.13, "PBEsol": 9.11, "RPBE": 9.1, "optB86b-vdW": 8.94}, "agreement": "r²SCAN, PBEsol, RPBE and optB86b-vdW put it from 8.94 to 9.13 eV, a spread of 2% of r²SCAN's value.", "in r²SCAN": {"form": "The guest lies off the sites, 0.88 Å from the nearest. Empty or shared sites: N (0.9 Å from the guest), Ta (1.8 Å from the guest), Ta (1.8 Å from the guest), Ta (1.8 Å from the guest). An atom of Ta (2.5 Å from the guest) lies off the sites, 2.09 Å from an atom of N. An atom of Ta (2.5 Å from the guest) lies off the sites, 2.09 Å from an atom of N. An atom of Ta (2.5 Å from the guest) lies off the sites, 2.09 Å from an atom of N. An atom of N (3.2 Å from the guest) lies off the sites, 2.15 Å from an atom of Ta.", "guest's nearest atoms' distances, Å": {"Ta": [2.48, 2.48, 2.48, 2.76, 2.76, 2.76]}, "guest's Bader charge, e": -0.8, "guest's Bader volume, Å³": 18.8, "guest's moment, μB": 0.0, "relaxation volume, Å³": 25.9, "atoms around the guest (x y z from it, Å)": "Ta -1.46 1.90 -0.62; Ta 2.38 0.31 -0.62; Ta -0.92 -2.22 -0.62; Ta 0.96 1.54 2.07; Ta -1.81 0.06 2.07; Ta 0.86 -1.60 2.07; N 0.00 0.00 3.23; Ta 0.86 1.53 -2.77; Ta -1.76 -0.02 -2.77; Ta 0.90 -1.51 -2.76; N 2.76 1.64 0.95; N -2.80 1.57 0.95; N 0.04 -3.21 0.95; N -0.02 3.11 -1.61; N -2.68 -1.58 -1.61; N 2.70 -1.53 -1.61", "strain energy of the fixed cell, eV": 0.43}}}, "compared": {"Ta-rich": {"lowest of these sites": {"r²SCAN": "Ta site", "PBEsol": "Ta site", "RPBE": "Ta site", "optB86b-vdW": "Ta site"}, "each route's highest saddle over the guest on its lowest site, eV": {"as an interstitial": {"r²SCAN": 7.53, "PBEsol": 7.22, "RPBE": 7.25, "optB86b-vdW": 7.0}, "by Ta vacancies": {"r²SCAN": 6.08, "PBEsol": 6.3, "RPBE": 5.58, "optB86b-vdW": 6.08}}, "lowest of these routes": {"r²SCAN": "by Ta vacancies", "PBEsol": "by Ta vacancies", "RPBE": "by Ta vacancies", "optB86b-vdW": "by Ta vacancies"}}, "N-rich": {"lowest of these sites": {"r²SCAN": "Ta site", "PBEsol": "Ta site", "RPBE": "Ta site", "optB86b-vdW": "Ta site"}, "each route's highest saddle over the guest on its lowest site, eV": {"as an interstitial": {"r²SCAN": 9.08, "PBEsol": 8.81, "RPBE": 8.43, "optB86b-vdW": 8.55}, "by Ta vacancies": {"r²SCAN": 4.54, "PBEsol": 4.72, "RPBE": 4.4, "optB86b-vdW": 4.53}}, "lowest of these routes": {"r²SCAN": "by Ta vacancies", "PBEsol": "by Ta vacancies", "RPBE": "by Ta vacancies", "optB86b-vdW": "by Ta vacancies"}}}, "run_times": ["r²SCAN relaxation of the perfect supercell, in our DFT code (108 atoms): 62 s on 16 vCPUs (AMD EPYC).", "r²SCAN single points at the full cutoff, on the fine mesh with a search for lower electronic states, and on the coarse mesh, in our DFT code, 8 runs (108 to 109 atoms): 356 to 1,401 s each on 32 vCPUs (AMD EPYC, AMD EPYC 9755, Intel Xeon).", "single points in PBEsol, RPBE, optB86b-vdW, in our DFT code, 3 runs (108 atoms): 112 to 167 s each on 8 vCPUs (AMD EPYC).", "relaxations of a reference crystal or molecule in each functional, in our DFT code, 8 runs (1 to 9 atoms): 5 to 60 s each on 8 vCPUs (AMD EPYC).", "a search for single sites' forms with the learned potential PET-OMat-S 1.0, which only proposes structures, 2 runs (108 atoms): 47 to 151 s each on 4 vCPUs (Intel Xeon).", "r²SCAN relaxations of one site, in our DFT code, 2 runs (108 atoms): 120 to 459 s each on 8 vCPUs (Intel Xeon).", "a search for forms and paths with the learned potential PET-OMat-S 1.0, which only proposes structures (109 atoms): 1,795 s on 8 vCPUs (AMD EPYC).", "a stretch of the search for the lowest path, which is many r²SCAN relaxations and elastic bands, in our DFT code, 7 runs (109 atoms): 5 to 3,755 s each on 16 vCPUs (AMD EPYC, Intel Xeon).", "single points in PBEsol, RPBE, optB86b-vdW, in our DFT code (109 atoms): 28 s on one H100."]}